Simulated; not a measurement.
{"formula": "Y3BiO6", "space_group": "Cmc2_1", "property": "infrared spectrum", "method": {"name": "r²SCAN, from the harmonic vibrations at Γ and the Born charges", "program": "dft", "known_error": "In our tests of r²SCAN on 200 measured infrared and Raman lines of 41 crystals, half of the frequencies were within 1.6% and nine in ten within 7%, soft ones worst, but no intensity was compared with a measurement."}, "notes": ["By symmetry, the optical modes are 13A2, seen in Raman spectra alone; and 16A1 + 12B1 + 16B2, seen in both Raman and infrared spectra.", "Only a few kinds of bond are examined in naming a mode's motion, so it may also stretch others.", "The lines are at their harmonic, transverse frequencies, and a negative one is imaginary. Stability away from Γ wasn't calculated. Intensities are areas, averaged over directions and for a mole of the formula as it's written. A relative one has the largest as 100, and is null where symmetry forbids the line. Brackets give the direction of the field that is absorbed. Only the main shares of the kinetic energy are given.", "r²SCAN can greatly overstate the polar distortion of a salt of Pb or Bi, and the frequencies and the static permittivity may then be well off.", "The values leave out spin–orbit coupling.", "The remaining notes are on the crystal's structure and ground state.", "With spin–orbit coupling a gap in r²SCAN is usually too narrow, so it needn't be nearer the real one than the gap without."], "caution": "Some of these results are doubtful; see the notes after them.", "structure": {"cell": {"a": 8.876, "b": 11.233, "c": 5.795}, "sites": [["Y", "4a", 0, 0.0999, 0], ["Y", "8b", 0.1956, 0.3942, 0.0501], ["Bi", "4a", 0, 0.3213, 0.5672], ["O", "4a", 0, 0.2788, 0.165], ["O", "4a", 0, 0.4783, 0.8132], ["O", "8b", 0.1629, 0.0196, 0.2705], ["O", "8b", 0.1678, 0.2321, 0.7713]], "relaxed_in": "r²SCAN", "starting_structure": "a calculated one from the Alexandria database"}, "values": {"infrared_active_lines": 44, "strongest_line_cm-1": null, "as_calculated_for_the_unstable_structure": {"strongest_line_cm-1": 323, "its_intensity_km_per_mol": 1467, "total_intensity_km_per_mol": 9147, "highest_polar_longitudinal_frequency_cm-1": 609, "lines": [{"frequency_cm-1": -67, "symmetry": "A2", "relative_intensity": null, "raman_active": true, "kinetic_energy": "Bi 75%, O 18%"}, {"frequency_cm-1": 64, "symmetry": "B1 (∥ a)", "relative_intensity": 1, "raman_active": true, "kinetic_energy": "Bi 43%, Y 35%, O 22%"}, {"frequency_cm-1": 72, "symmetry": "A1 (∥ c)", "relative_intensity": 5, "raman_active": true, "kinetic_energy": "Bi 71%, Y 19%"}, {"frequency_cm-1": 95, "symmetry": "B2 (∥ b)", "relative_intensity": 0, "raman_active": true, "kinetic_energy": "Bi 75%, Y 21%"}, {"frequency_cm-1": 109, "symmetry": "A2", "relative_intensity": null, "raman_active": true, "kinetic_energy": "Y 87%"}, {"frequency_cm-1": 115, "symmetry": "B2 (∥ b)", "relative_intensity": 0, "raman_active": true, "kinetic_energy": "Bi 49%, Y 35%, O 16%"}, {"frequency_cm-1": 115, "symmetry": "B1 (∥ a)", "relative_intensity": 0, "raman_active": true, "kinetic_energy": "Y 82%"}, {"frequency_cm-1": 128, "symmetry": "A2", "relative_intensity": null, "raman_active": true, "kinetic_energy": "Y 72%, O 21%"}, {"frequency_cm-1": 137, "symmetry": "A1 (∥ c)", "relative_intensity": 0, "raman_active": true, "kinetic_energy": "Bi 49%, Y 36%"}, {"frequency_cm-1": 142, "symmetry": "A1 (∥ c)", "relative_intensity": 0, "raman_active": true, "kinetic_energy": "Y 89%"}, {"frequency_cm-1": 154, "symmetry": "A1 (∥ c)", "relative_intensity": 3, "raman_active": true, "kinetic_energy": "Y 90%"}, {"frequency_cm-1": 156, "symmetry": "B2 (∥ b)", "relative_intensity": 3, "raman_active": true, "kinetic_energy": "Y 80%, Bi 18%"}, {"frequency_cm-1": 161, "symmetry": "B1 (∥ a)", "relative_intensity": 0, "raman_active": true, "kinetic_energy": "Y 86%"}, {"frequency_cm-1": 170, "symmetry": "A2", "relative_intensity": null, "raman_active": true, "kinetic_energy": "Y 91%"}, {"frequency_cm-1": 174, "symmetry": "A2", "relative_intensity": null, "raman_active": true, "kinetic_energy": "Y 87%"}, {"frequency_cm-1": 175, "symmetry": "B2 (∥ b)", "relative_intensity": 2, "raman_active": true, "kinetic_energy": "Y 94%"}, {"frequency_cm-1": 188, "symmetry": "A1 (∥ c)", "relative_intensity": 79, "raman_active": true, "kinetic_energy": "O 67%, Bi 22%"}, {"frequency_cm-1": 199, "symmetry": "B1 (∥ a)", "relative_intensity": 20, "raman_active": true, "kinetic_energy": "Y 51%, O 48%"}, {"frequency_cm-1": 219, "symmetry": "A1 (∥ c)", "relative_intensity": 5, "raman_active": true, "kinetic_energy": "Y 69%, O 26%"}, {"frequency_cm-1": 223, "symmetry": "B2 (∥ b)", "relative_intensity": 3, "raman_active": true, "kinetic_energy": "Y 85%"}, {"frequency_cm-1": 231, "symmetry": "B2 (∥ b)", "relative_intensity": 18, "raman_active": true, "kinetic_energy": "O 70%, Y 27%"}, {"frequency_cm-1": 235, "symmetry": "A2", "relative_intensity": null, "raman_active": true, "kinetic_energy": "O 81%, Y 18%", "motion": "stretches Y–O"}, {"frequency_cm-1": 246, "symmetry": "B1 (∥ a)", "relative_intensity": 18, "raman_active": true, "kinetic_energy": "O 86%", "motion": "stretches Y–O"}, {"frequency_cm-1": 247, "symmetry": "A1 (∥ c)", "relative_intensity": 21, "raman_active": true, "kinetic_energy": "O 86%", "motion": "stretches Y–O"}, {"frequency_cm-1": 267, "symmetry": "A1 (∥ c)", "relative_intensity": 0, "raman_active": true, "kinetic_energy": "Y 63%, O 36%"}, {"frequency_cm-1": 269, "symmetry": "B2 (∥ b)", "relative_intensity": 4, "raman_active": true, "kinetic_energy": "Y 66%, O 28%"}, {"frequency_cm-1": 277, "symmetry": "A2", "relative_intensity": null, "raman_active": true, "kinetic_energy": "O 89%", "motion": "stretches Y–O"}, {"frequency_cm-1": 280, "symmetry": "B1 (∥ a)", "relative_intensity": 26, "raman_active": true, "kinetic_energy": "O 91%", "motion": "stretches Y–O"}, {"frequency_cm-1": 283, "symmetry": "B1 (∥ a)", "relative_intensity": 39, "raman_active": true, "kinetic_energy": "Y 58%, O 42%", "motion": "stretches Y–O"}, {"frequency_cm-1": 293, "symmetry": "B2 (∥ b)", "relative_intensity": 25, "raman_active": true, "kinetic_energy": "O 92%"}, {"frequency_cm-1": 294, "symmetry": "A1 (∥ c)", "relative_intensity": 41, "raman_active": true, "kinetic_energy": "O 73%, Y 26%"}, {"frequency_cm-1": 304, "symmetry": "A2", "relative_intensity": null, "raman_active": true, "kinetic_energy": "O 75%, Y 16%"}, {"frequency_cm-1": 317, "symmetry": "A1 (∥ c)", "relative_intensity": 44, "raman_active": true, "kinetic_energy": "O 87%", "motion": "stretches Y–O"}, {"frequency_cm-1": 323, "symmetry": "B2 (∥ b)", "relative_intensity": 100, "raman_active": true, "kinetic_energy": "O 79%, Y 18%", "motion": "stretches Y–O"}, {"frequency_cm-1": 330, "symmetry": "B1 (∥ a)", "relative_intensity": 5, "raman_active": true, "kinetic_energy": "O 98%", "motion": "stretches Y–O"}, {"frequency_cm-1": 344, "symmetry": "A2", "relative_intensity": null, "raman_active": true, "kinetic_energy": "O 94%", "motion": "stretches Y–O"}, {"frequency_cm-1": 350, "symmetry": "B2 (∥ b)", "relative_intensity": 19, "raman_active": true, "kinetic_energy": "O 86%", "motion": "stretches Bi–O and Y–O"}, {"frequency_cm-1": 359, "symmetry": "A2", "relative_intensity": null, "raman_active": true, "kinetic_energy": "O 98%", "motion": "stretches Y–O"}, {"frequency_cm-1": 360, "symmetry": "B1 (∥ a)", "relative_intensity": 4, "raman_active": true, "kinetic_energy": "O 89%", "motion": "stretches Y–O"}, {"frequency_cm-1": 365, "symmetry": "A1 (∥ c)", "relative_intensity": 23, "raman_active": true, "kinetic_energy": "O 90%", "motion": "stretches Y–O"}, {"frequency_cm-1": 377, "symmetry": "A1 (∥ c)", "relative_intensity": 10, "raman_active": true, "kinetic_energy": "O 92%"}, {"frequency_cm-1": 401, "symmetry": "B2 (∥ b)", "relative_intensity": 2, "raman_active": true, "kinetic_energy": "O 98%", "motion": "stretches Y–O"}, {"frequency_cm-1": 402, "symmetry": "B1 (∥ a)", "relative_intensity": 14, "raman_active": true, "kinetic_energy": "O 95%", "motion": "stretches Y–O"}, {"frequency_cm-1": 404, "symmetry": "A2", "relative_intensity": null, "raman_active": true, "kinetic_energy": "O 98%", "motion": "stretches Y–O"}, {"frequency_cm-1": 414, "symmetry": "B2 (∥ b)", "relative_intensity": 17, "raman_active": true, "kinetic_energy": "O 94%", "motion": "stretches Y–O"}, {"frequency_cm-1": 414, "symmetry": "A1 (∥ c)", "relative_intensity": 2, "raman_active": true, "kinetic_energy": "O 96%"}, {"frequency_cm-1": 421, "symmetry": "B1 (∥ a)", "relative_intensity": 39, "raman_active": true, "kinetic_energy": "O 95%", "motion": "stretches Bi–O and Y–O"}, {"frequency_cm-1": 452, "symmetry": "A1 (∥ c)", "relative_intensity": 1, "raman_active": true, "kinetic_energy": "O 96%", "motion": "stretches Y–O"}, {"frequency_cm-1": 468, "symmetry": "B2 (∥ b)", "relative_intensity": 2, "raman_active": true, "kinetic_energy": "O 99%", "motion": "stretches Y–O"}, {"frequency_cm-1": 473, "symmetry": "A2", "relative_intensity": null, "raman_active": true, "kinetic_energy": "O 98%", "motion": "stretches Y–O"}, {"frequency_cm-1": 494, "symmetry": "B2 (∥ b)", "relative_intensity": 0, "raman_active": true, "kinetic_energy": "O 98%"}, {"frequency_cm-1": 503, "symmetry": "A1 (∥ c)", "relative_intensity": 2, "raman_active": true, "kinetic_energy": "O 99%"}, {"frequency_cm-1": 532, "symmetry": "B1 (∥ a)", "relative_intensity": 13, "raman_active": true, "kinetic_energy": "O 96%", "motion": "stretches Y–O"}, {"frequency_cm-1": 542, "symmetry": "A2", "relative_intensity": null, "raman_active": true, "kinetic_energy": "O 97%", "motion": "stretches Y–O"}, {"frequency_cm-1": 553, "symmetry": "B2 (∥ b)", "relative_intensity": 2, "raman_active": true, "kinetic_energy": "O 99%", "motion": "stretches Y–O"}, {"frequency_cm-1": 554, "symmetry": "A1 (∥ c)", "relative_intensity": 3, "raman_active": true, "kinetic_energy": "O 96%", "motion": "stretches Y–O"}, {"frequency_cm-1": 575, "symmetry": "B2 (∥ b)", "relative_intensity": 6, "raman_active": true, "kinetic_energy": "O 98%", "motion": "stretches Y–O"}]}}, "ground_state": {"method": "r²SCAN", "program": "dft", "energy_above_hull_meV_per_atom": 96, "magnetic_order": "none"}, "notes_on_the_results": {"notes": ["No line or strength counts as a value, since the structure is unstable.", "The Born charges, as means over directions and each element's atoms, are 3.79 for Y, 3.81 for Bi and −2.53 for O. A line's dipole needn't follow from the mean Born charges, since their principal values run from 2.76 to 5.34 for Bi and from −3.85 to −1.54 for O.", "An imaginary frequency means that in r²SCAN the crystal would distort along that vibration. Moving the atoms along the vibration at 67i cm⁻¹ would lower the space group to P2_1.", "The remaining notes are on the crystal's structure and ground state.", "Without spin–orbit coupling, a wide gap in r²SCAN of an oxide of Bi is typically within about 10% of the measured edge of absorption."]}, "run_times": {"this_property": ["r²SCAN DFPT Γ-point phonons, permittivity and Born charges with their ground state (20 atoms, 54 k-points, further k-points of its own for the field's response): 65 s on 16 vCPUs (AMD EPYC)."]}}